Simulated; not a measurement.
{"formula": "GaCrTe3", "space_group": "P2_1/m", "property": "magnetic ground state among collinear orders", "method": {"name": "r²SCAN+rVV10", "program": "dft", "known_error": "On insulators without a U in our tests, it told rightly whether a magnet has a net moment or is an antiferromagnet in 124 of 135, missed measured ordered moments by 0.4 μB on average, and gave an order to 9 of 22 that really have none. Its competing phases and elements may have used any of our builds. Put on one zero, their energies agreed within 0.13 meV per atom in nine of ten, but about one magnetic run in fifty ended in another state."}, "notes": ["The moments are spins alone, and a site's is that within a sphere whose radius is about 0.4 of its atom's shortest bond.", "A label such as Te1 counts that element's sites, in the structure's order.", "The values with spin–orbit coupling rest on a further run, with no atom moved and the spins started along c. All the others leave it out.", "The ground state's band edges weren't searched for again with spin–orbit coupling, so its gap with that may be too wide. The ground state's two gaps alone don't show whether spin–orbit coupling has inverted the bands."], "caution": "Some of these results are doubtful; see the notes after them.", "structure": {"cell": {"a": 6.818, "b": 4.031, "c": 10.867, "beta": 97.38}, "sites": [["Ga", "2e", -0.001, 0.25, 0.2451], ["Cr", "2e", 0.5395, 0.25, 0.6655], ["Te", "2e", 0.2697, 0.25, 0.4495], ["Te", "2e", 0.6209, 0.25, 0.2081], ["Te", "2e", 0.8413, 0.25, 0.8612]], "relaxed_in": "r²SCAN+rVV10", "starting_structure": "a calculated one from the Alexandria database"}, "values": {"magnetic_order": "antiferromagnetic", "kind_of_order_is_decided_in_this_method": true, "net_moment_μB_per_formula_unit": 0.0, "site_moments_μB": {"Cr": [3.18, -3.18], "Te1": [0.12, -0.12], "Te2": [0.09, -0.09], "Te3": [0.06, -0.06]}, "with_spin_orbit": {"sizes_of_spin_moments_μB": {"Cr": 3.19}}, "without_it_on_the_same_k_points": {"sizes_of_spin_moments_μB": {"Cr": 3.18}}, "list_of_orders": [{"order": "the ground state's order (spins opposed in none of the Cr–Cr pairs at 4.03 Å, none at 4.09 Å, all at 6.82 Å and none at 7.66 Å)", "energy_meV_per_magnetic_atom": -14.5}, {"order": "spins opposed in none of the Cr–Cr pairs at 4.03 Å, none at 4.09 Å, all at 6.82 Å and all at 7.66 Å", "energy_meV_per_magnetic_atom": -10.0}, {"order": "spins opposed in none of the Cr–Cr pairs at 4.03 Å, none at 4.09 Å, none at 6.82 Å and all at 7.66 Å", "energy_meV_per_magnetic_atom": -2.9}, {"order": "parallel spins", "energy_meV_per_magnetic_atom": 0}, {"order": "spins opposed in all of the Cr–Cr pairs at 4.03 Å, half at 4.09 Å, none at 6.82 Å and half at 7.66 Å", "energy_meV_per_magnetic_atom": 43}]}, "ground_state": {"method": "r²SCAN+rVV10", "program": "dft", "energy_above_hull_meV_per_atom": 57}, "notes_on_the_results": {"notes": ["By their coarse meshes of k-points, the list's energies can be several meV off.", "The crystal lies 57 meV per atom above another structure of this formula, one built by analogy with a form of GaCrSe₃, in space group Pnma.", "Spins are parallel out to 4.10 Å, and opposed in all of the Cr–Cr pairs at 6.82 Å and in none at 7.02 Å. The spins form alternating (100) layers, 6.8 Å apart.", "This is the lowest state found from ten collinear starts. The list's distances and energies, per Cr, are from rougher runs with fewer k-points, on the structure relaxed from parallel spins. With the two compared states relaxed and with the full k-points, this state lies 14.6 meV per Cr below parallel spins. The list leaves out further states, from +9.3 up.", "Calculated moments can open a gap as narrow as this crystal's in one that is really a metal, as r²SCAN's do in TaSe₂, though a real gap may also be wider."]}}